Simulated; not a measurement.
{"formula": "BaZn", "space_group": "Pm-3m", "property": "Raman spectrum", "method": {"name": "harmonic modes at Γ, from force constants by perturbation theory in r²SCAN", "program": "The DFT code, with our own scripts for the modes and their symmetries", "known_error": "In our tests on 8 metals, half of 23 measured Raman lines were met within 2.1%, but three were 13 to 15% off."}, "notes": ["The k-points can move a metal's low modes far: in our tests a denser mesh raised one by half in one metal, and made a large imaginary one real in another.", "The remaining notes are on the crystal's structure and ground state.", "A real form can lie above another if it is made at high pressure or temperature. DFT can also misrank two forms, as r²SCAN puts rutile above anatase, and hcp Co above bcc."], "caution": "The crystal's structure or ground state is in some doubt; see the notes after the results.", "structure": {"cell": {"a": 4.08}, "sites": [["Ba", "1a", 0, 0, 0], ["Zn", "1b", 0.5, 0.5, 0.5]], "relaxed_in": "r²SCAN", "starting_structure": "a calculated one from the Materials Project"}, "values": {"lines_allowed_by_symmetry": 0, "strongest_line_cm-1": null, "strongest_line_percent_of_area": null, "strongest_line_efficiency_1e-9_per_cm_per_sr": 0, "total_efficiency_1e-9_per_cm_per_sr": 0, "lines": [], "optical_modes_by_where_symmetry_allows_them": {"infrared": "T1u"}}, "ground_state": {"method": "r²SCAN", "program": "dft", "energy_above_hull_meV_per_atom": 31, "magnetic_order": "none"}, "notes_on_the_results": {"notes": ["There is no first-order Raman line. Weaker scattering by pairs of phonons isn't calculated.", "A separate calculation of its harmonic spectrum, by frozen waves, found no imaginary mode at its own wavevectors.", "The remaining notes are on the crystal's structure and ground state.", "Another structure of this formula, one built by analogy with a form of SrZn, in space group Pnma, lies 19 meV per atom below the crystal."]}, "run_times": {"this_property": ["r²SCAN DFPT Γ-point phonons with their ground state (2 atoms, 3,456 k-points): 20 s on 16 vCPUs (AMD EPYC)."]}}